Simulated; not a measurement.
{"formula": "KCa2Br5", "space_group": "Immm", "property": "effective masses", "method": {"name": "r²SCAN+rVV10 without spin–orbit coupling or phonons, as the bare bands' conductivity masses, averaged over each edge's carriers at 300 K", "program": "The DFT code and BoltzTraP2 26.3.1", "known_error": "We have no test on bands as narrow as its holes', whose masses depend strongly on the functional, and whose real carriers often hop as small polarons, while in our tests the electrons' masses of 12 semiconductors were 8% off HSE06's."}, "notes": ["A carrier's mass is the harmonic mean over directions.", "The distance to the next band is the least at one k-point, among the states within 0.1 eV of the edge.", "Coordinates of k are in the reciprocal axes of the conventional cell.", "The remaining notes are on the crystal's structure and ground state.", "The gap of a halide in r²SCAN+rVV10 is typically 25 to 35% too narrow, by our tests."], "structure": {"cell": {"a": 4.36, "b": 7.382, "c": 15.24}, "sites": [["K", "2a", 0, 0, 0], ["Ca", "4j", 0.5, 0, 0.3145], ["Br", "2d", 0.5, 0, 0.5], ["Br", "8l", 0, 0.2641, 0.347]], "relaxed_in": "r²SCAN+rVV10", "starting_structure": "a calculated one from the Alexandria database"}, "values": {"electron_mass_mₑ": 0.4, "electron_masses_by_direction_mₑ": {"along b": 0.36, "along a": 0.37, "along c": 0.5}, "electron_density_of_states_mass_mₑ": 0.39, "effective_density_of_conduction_states_at_300_K_per_cm3": 6.1e+18, "conduction_bottom_at": "Γ", "distance_to_the_next_conduction_band_eV": 0.26, "hole_mass_mₑ": 6.1, "hole_masses_by_direction_mₑ": {"along a": 3.8, "along b": 8.1, "along c": 9.5}, "hole_density_of_states_mass_mₑ": 8.2, "effective_density_of_valence_states_at_300_K_per_cm3": 5.9e+20, "valence_top_at": "near k = (0, 0.25, 0)", "distance_to_the_next_valence_band_eV": 0.09}, "ground_state": {"method": "r²SCAN+rVV10", "program": "dft", "energy_above_hull_meV_per_atom": 50, "magnetic_order": "none"}, "notes_on_the_results": {"notes": ["The valence band comes within 0.02 eV of its top at Γ too."]}, "run_times": {"this_property": ["r²SCAN+rVV10 single point with band energies, 2 runs (8 atoms, 48 k-points): 15 s (bands at 29 k-points) and 16 s (bands at 48 k-points) on 4 vCPUs (Intel Xeon).", "r²SCAN+rVV10 single point with band energies, 4 runs (8 atoms, 48 k-points): from 6 s (bands at 113 k-points) to 13 s (bands at 320 k-points) on 16 vCPUs (Intel Xeon), summing to 41 s.", "BoltzTraP2, band interpolation and Boltzmann transport (8 atoms, 6 bands, 437 irreducible k-points): 19 s on 4 vCPUs (Intel Xeon).", "Together these used 14 vCPU-minutes."]}}